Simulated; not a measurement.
{"formula": "LiF", "space_group": "Fm-3m", "property": "the thermal expansion, the Grüneisen parameter, and the volume and bulk modulus when warm", "method": {"name": "quasi-harmonic phonons, starting from the crystal as relaxed in r²SCAN", "program": "The DFT code; the learned potential PET-OMAD; the learned potential PET-MAD; the learned potential PET-OMat", "settings": {"functional": "r2SCAN", "axes": false}, "run_in": "r²SCAN", "by_quantity": ["bulk modulus: r²SCAN, Reuss's bound at 300 K", "Grüneisen parameter, linear thermal expansion: r²SCAN, quasi-harmonic to first order, at 300 K", "heat capacity: r²SCAN, quasi-harmonic to first order, at constant pressure, with the electrons' part, if any, at 300 K"], "in_general": "Phonons at a few wavevectors are calculated with the crystal pulled and pushed, after relaxing it in the chosen functional. Grüneisen's relation gives the expansion, at the volume of 0 K. Further anharmonicity and magnetic disorder are left out. For 50 simple crystals at 300 K, PBEsol and r²SCAN were typically 5–10% off measurement, and one time in ten a quarter off (Adachi, 2009; Corruccini and Gniewek, 1961; others). The DFT code gives the forces and stresses. Our own scripts take the compliance and the phonons by finite differences, and sum over the modes. Learned potentials, on structures that they relaxed, usually guide the choice of wavevectors and swelling.", "caveats": ["Learned potentials only chose its wavevectors and screened its stability.", "Here the full approximation takes each frequency as a straight line in the strain. In our test on seven cubic crystals, a fifth to a third of its rise over the first-order value came from that simplification.", "This first-order formula was chosen here over the full quasi-harmonic one because it matched measured expansions better, and this crystal may have been among those compared."]}, "caution": "Some of these results are doubtful; see the notes after them.", "structure": {"cell": {"a": 3.99}, "sites": [["Li", "4a", 0, 0, 0], ["F", "4b", 0.5, 0.5, 0.5]], "relaxed_in": "r²SCAN", "starting_structure": "a measured one from the Crystallography Open Database"}, "values": {"mean_linear_thermal_expansion_at_300_K_by_r²SCAN_in_10⁻⁶/K": 34.0, "mean_linear_thermal_expansion_from_300_to_1000_K_by_r²SCAN_in_10⁻⁶/K": null, "mean_Grüneisen_parameter_at_300_K_by_r²SCAN": 1.74, "thermal_pressure_coefficient_at_300_K_by_r²SCAN_in_MPa/K": 7.21, "Reuss_bulk_modulus_at_300_K_by_r²SCAN_in_GPa": "66.4 (and 77.2 at 0 K without vibrations)", "heat_capacity_at_constant_pressure_at_300_K_by_r²SCAN_in_J/(K·mol_of_atoms)": 21.4, "volume_at_300_K_with_vibrations_by_r²SCAN_in_Å³_per_atom": "8.28 (and 7.94 without them)", "mean_linear_thermal_expansion_at_300_K_in_the_full_quasi-harmonic_approximation_by_r²SCAN_in_10⁻⁶/K": null, "share_of_the_positive_part_of_the_expansion_at_300_K_that_modes_with_a_negative_Grüneisen_parameter_cancel_by_r²SCAN_in_%": 0}, "notes_on_the_results": {"notes": ["Thermal expansion, quasi-harmonic to first order, in the DFT code with r²SCAN. The phonons are frozen waves at 2 special wavevectors, in supercells of up to 8 atoms, with the crystal pulled and pushed by up to 0.8%. The wavevectors were chosen by the learned potentials PET-OMAD and PET-MAD, which give 55.1 and 36.7 × 10⁻⁶/K for the mean coefficient, on structures that the potentials relaxed and DFT didn't. In our tests such a set typically missed a denser one's mean coefficient by 1%, and one time in ten by 4%.", "At 300 K the mean linear coefficient is 34.0 × 10⁻⁶/K. The mean coefficient is 11.8 at 100 K, 27.8 at 200 K, 36.8 at 400 K and 38.1 at 500 K. By 700 K its mean length has changed by over 1.7%, beyond which this first-order theory isn't trusted. At face value, and if the crystal stays solid, it gives 39.4 at 700 K, 40.1 at 1000 K, 40.4 at 1300 K and an average of 38.6 from 300 to 1000 K, which isn't counted as a result. The modes and the stiffness are kept as at 0 K, so a real crystal's coefficient usually rises further when hot.", "At 300 K the coefficient is the mean Grüneisen parameter, 1.74, times the heat capacity, 4.13 J/(K cm³), over three times the bulk modulus, 70.6 GPa by Reuss's bound, all at the volume that zero-point motion gives at 0 K. The first two multiply to the thermal pressure coefficient, by which the pressure rises at fixed volume: 7.21 MPa/K. The full quasi-harmonic approximation, which lets the crystal soften as it swells, gives 40.6 × 10⁻⁶/K, which differs by over 15%, and so isn't counted as a result. In our test on alkali halides it was, in PBEsol, 30 to 60% above measurement, and in r²SCAN 10 to 25%, while the first-order value was within 10% in both. Here the full approximation takes each frequency as a straight line in the strain. In our test on seven cubic crystals, a fifth to a third of its rise over the first-order value came from that simplification.", "The lowest third of the modes, at 220 cm⁻¹ on average and with 89% of their kinetic energy on F, have a Grüneisen parameter of 1.59, and add 11.6 × 10⁻⁶/K to the mean coefficient. For the middle third (307 cm⁻¹, 64% on Li) those are 2.39 and 16.0, and for the highest (443 cm⁻¹, 75% on Li) 1.16 and 6.5. In our test, a finer set of wavevectors typically moved such a parameter by under 0.1, but by up to 0.4, and a frequency by up to 6%. No mode at these wavevectors has a negative Grüneisen parameter.", "Zero-point motion changes the static crystal's volume by +2.62%, and warming to 300 K by a further +1.68%, which makes 8.28 Å³ per atom. That takes the bulk modulus from the static crystal's 77.2 GPa to 66.4. The heat capacity at 300 K is 20.3 J/(K·mol of atoms) at constant volume, and 21.4 at constant pressure.", "The calculated modes' frequencies follow, in cm⁻¹ at the volume of 0 K, with each one's Grüneisen parameter under an even pressure in brackets. At q = (1/4, 1/4, 1/4), which stands for 25.0% of the zone: 2 × 141 (1.96), 256 (1.14), 2 × 295 (2.65), 627 (0.87). At q = (3/4, 1/4, 1/4), which stands for 75.0% of the zone: 230 (1.29), 267 (1.87), 311 (2.44), 334 (2.32), 354 (1.01), 506 (0.93). Here q is in the reciprocal axes of the conventional cell.", "In DFT the crystal is stable at the wavevectors that were calculated, near the volume that zero-point motion gives it, and hasn't been tested elsewhere. It is stable throughout the zone in the learned potentials PET-OMAD, PET-MAD and PET-OMat, on structures that the potentials relaxed and DFT didn't. Left out are defects, melting and other changes of phase, and any anharmonicity beyond the modes' shift with strain."], "on_the_method": {"caveats": ["The wavevectors were chosen by the learned potentials PET-OMAD and PET-MAD, which give 55.1 and 36.7 × 10⁻⁶/K for the mean coefficient, on structures that the potentials relaxed and DFT didn't. In our tests such a set typically missed a denser one's mean coefficient by 1%, and one time in ten by 4%.", "The full quasi-harmonic approximation, which lets the crystal soften as it swells and here, as a simplification, takes each frequency as a straight line in the strain, gives 40.6 × 10⁻⁶/K, which differs by over 15%, and so isn't counted as a result. In our test on alkali halides it was, in PBEsol, 30 to 60% above measurement, and in r²SCAN 10 to 25%, while the first-order value was within 10% in both.", "For the middle third (307 cm⁻¹, 64% on Li) those are 2.39 and 16.0, and for the highest (443 cm⁻¹, 75% on Li) 1.16 and 6.5. In our test, a finer set of wavevectors typically moved such a parameter by under 0.1, but by up to 0.4, and a frequency by up to 6%."]}}, "run_times": {"this_calculation": ["The learned potential PET-OMAD, relaxation, and quasi-harmonic phonons in supercells (2-atom unit cell): 27 s on 4 vCPUs (AMD EPYC).", "The learned potential PET-MAD, relaxation, and quasi-harmonic phonons in supercells (2-atom unit cell): 32 s on 4 vCPUs (AMD EPYC).", "The learned potential PET-OMat, relaxation, and quasi-harmonic phonons in supercells (2-atom unit cell): 26 s on 4 vCPUs (AMD EPYC).", "r²SCAN single point, 12 runs: from 1 s (2 atoms, 11×11×11 k-mesh) to 21 s (8 atoms, 160 k-points) on 4 vCPUs (Intel Xeon), summing to 2.1 min.", "Together these used 14 vCPU-minutes."]}}